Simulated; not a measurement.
{"formula": "BiGa2AlSe6", "space_group": "C2/c", "property": "effective masses", "method": {"name": "r²SCAN+rVV10 without spin–orbit coupling or phonons, as the bare bands' conductivity masses, averaged over each edge's carriers at 300 K", "program": "The DFT code and BoltzTraP2 26.3.1", "known_error": "Without spin–orbit coupling, masses in compounds of Tl, Pb, Bi, Po or At can be far off, and in our tests on two lead chalcogenides were about four times the measured ones or more."}, "notes": ["The layers lie in the bc plane.", "A carrier's mass is the harmonic mean over directions.", "The distance to the next band is the least at one k-point, among the states within 0.1 eV of the edge.", "Spin–orbit coupling on its heavy atoms can change the masses markedly.", "Coordinates of k are in the reciprocal axes of the conventional cell.", "The remaining notes are on the crystal's structure and ground state.", "Without spin–orbit coupling, the gap in r²SCAN+rVV10 of a compound of Pb, Bi or Po can be far wider than the real one, as it is in PbTe and Bi₂Te₃.", "With spin–orbit coupling a gap in r²SCAN+rVV10 is usually too narrow, so it needn't be nearer the real one than the gap without."], "caution": "The crystal's structure or ground state is in some doubt; see the notes after the results.", "structure": {"cell": {"a": 13.702, "b": 13.031, "c": 6.936, "beta": 113.03}, "sites": [["Bi", "4e", 0, 0.0886, 0.25], ["Ga", "8f", 0.0728, 0.4115, 0.1234], ["Al", "4e", 0, 0.8216, 0.25], ["Se", "8f", 0.1229, 0.4275, 0.5077], ["Se", "8f", 0.1279, 0.2489, 0.0686], ["Se", "8f", 0.128, 0.0672, 0.6964]], "relaxed_in": "r²SCAN+rVV10", "starting_structure": "a calculated one from the Alexandria database"}, "values": {"electron_mass_mₑ": 0.42, "electron_masses_by_direction_mₑ": {"at 2° from c": 0.27, "along b": 0.32, "at 2° from the normal to the bc plane": 3.6}, "electron_mass_within_layers_mₑ": 0.29, "electron_density_of_states_mass_mₑ": 0.66, "effective_density_of_conduction_states_at_300_K_per_cm3": 1.3e+19, "conduction_bottom_at": "Γ", "distance_to_the_next_conduction_band_eV": 0.72, "hole_mass_mₑ": 1.4, "hole_masses_by_direction_mₑ": {"at 4° from c": 0.67, "along b": 2.3, "at 4° from the normal to the bc plane": 5.2}, "hole_mass_within_layers_mₑ": 1.0, "hole_density_of_states_mass_mₑ": 2.7, "effective_density_of_valence_states_at_300_K_per_cm3": 1.1e+20, "valence_top_at": "near k = (0.8, 0, −0.13)", "distance_to_the_next_valence_band_eV": 0.05}, "ground_state": {"method": "r²SCAN+rVV10", "program": "dft", "energy_above_hull_meV_per_atom": 65, "magnetic_order": "none"}, "notes_on_the_results": {"notes": ["The remaining notes are on the crystal's structure and ground state.", "The ground state's band edges weren't searched for again with spin–orbit coupling, so its gap with that may be too wide."]}, "run_times": {"this_property": ["r²SCAN+rVV10 single point with band energies, 6 runs (20 atoms, 18 k-points): from 14 s (bands at 33 k-points) to 1.7 min (bands at 320 k-points) on 16 vCPUs (AMD EPYC), summing to 5.7 min.", "r²SCAN+rVV10 single point with band energies (20 atoms, 18 k-points, bands at 1 k-point): 20 s on 4 vCPUs (AMD EPYC).", "BoltzTraP2, band interpolation and Boltzmann transport (20 atoms, 5 bands, 725 irreducible k-points): 22 s on 4 vCPUs (AMD EPYC).", "Together these used 93 vCPU-minutes."]}}